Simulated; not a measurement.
{"formula": "Bi2MgZrO6", "space_group": "R3", "property": "lattice thermal conductivity", "of": {"temperature_K": 600}, "method": {"name": "the phonons' Boltzmann equation with three-phonon, four-phonon and isotope scattering, and wave-like tunnelling between branches, on forces from r²SCAN", "program": "The DFT code, phono3py 4.13 and FourPhonon 1.3, with our own scripts for the force constants", "known_error": "In our tests near 300 K, some in PBEsol, crystals that were too anharmonic for this method or had imaginary modes came out at 0.3 to 4 times the measured value."}, "notes": ["The crystal is taken as perfectly ordered, and any mixing of its elements on one kind of site, as in a solid solution, would usually lower the conductivity, and greatly if their masses differ widely.", "An element's sites are numbered in the order in which the structure lists them.", "Wavevectors q are in the reciprocal axes of the conventional cell.", "The vibrations are calculated without spin–orbit coupling, which can shift them with such heavy atoms.", "The remaining notes are on the crystal's structure and ground state.", "With spin–orbit coupling a gap in r²SCAN is usually too narrow, so it needn't be nearer the real one than the gap without."], "caution": "Some of these results are doubtful; see the notes after them.", "values": {"conductivity_W_per_m_K": null}, "structure": {"cell": {"a": 5.743, "c": 14.382}, "sites": [["Bi", "3a", 0, 0, 0], ["Bi", "3a", 0, 0, 0.4965], ["Mg", "3a", 0, 0, 0.7131], ["Zr", "3a", 0, 0, 0.2148], ["O", "9b", 0.097, 0.3609, 0.7764], ["O", "9b", 0.1042, 0.7475, 0.277]], "relaxed_in": "r²SCAN", "starting_structure": "a calculated one from the Alexandria database"}, "ground_state": {"method": "r²SCAN", "program": "dft", "energy_above_hull_meV_per_atom": 48, "magnetic_order": "none"}, "notes_on_the_results": {"notes": ["The conductivity isn't settled, since at 600 K the calculated widths of its phonons are on average 11.9% of their frequencies, and we trust this perturbation theory only up to 8%. The fitted force constants give no imaginary phonon.", "The solution itself came to 1.51 W/(m K), as a mean over directions. That and the figures below may be far off, and count as no values. In our tests, crystals that were too anharmonic mostly came out at 0.4 to 0.9 times their measured conductivities, but CuI at 4 times. The force constants were fitted to the forces in 142 randomly displaced supercells, with Born charges found by perturbation theory with r²SCAN.", "By direction, the solution came to 1.54 W/(m K) in the plane of a and b, and 1.45 along c.", "The heat capacity is 2.86 MJ/(m³ K). In displacements as large as classical thermal motion's, the cubic forces are 21% of the harmonic ones. The strongest bonds set that figure, which says little of a loosely held atom. Over all the modes, most of which carry little heat, the phonons' widths are on average 11.9% of their frequencies. Four-phonon collisions make 30% of the scattering of those that carry the heat.", "Half of the heat is carried by phonons below 41 cm⁻¹, and nine tenths below 195, in a spectrum that reaches 685. Half is carried by free paths of over 13 nm, in modes that hold 0.39% of the heat capacity. Half is carried by phonons that are faster than 2.4 km/s, and half by those that live longer than 4.5 ps. These medians follow whichever modes still carry the heat, so more scattering can raise them.", "By frequency, in steps of 50 cm⁻¹ from zero, the shares of the heat are 61, 24, 1, 4, 3, 2 and 1%, with 4% above 350. By branch, counted from the lowest at each wavevector, the first 6 carry 20, 31, 28, 1, 3 and 2%, and the other 24 together 14%.", "These are the 8 modes with the largest shares of the heat on this mesh of 729 wavevectors, each with its number of equivalent wavevectors, its frequency, speed and lifetime, and their joint share: branch 3 at q = (1/9, 0, 0), ×6, 36 cm⁻¹, 4.6 km/s, 6.4 ps, 7.7%; branch 3 at q = (0, 0, 1/3), ×2, 34 cm⁻¹, 4.1 km/s, 18 ps, 6.5%; branch 2 at q = (1/9, 0, 0), ×6, 20 cm⁻¹, 2.5 km/s, 14 ps, 4.9%; branch 3 at q = (1/9, 0, 1/3), ×6, 50 cm⁻¹, 4.2 km/s, 5.2 ps, 4.6%; branch 2 at q = (1/9, 0, 1/3), ×6, 29 cm⁻¹, 2.6 km/s, 13 ps, 4.4%; branch 2 at q = (0, 1/9, 1/3), ×6, 29 cm⁻¹, 2.5 km/s, 12 ps, 4.1%; branch 1 at q = (1/9, 0, 0), ×6, 17 cm⁻¹, 2.5 km/s, 10 ps, 3.6%; branch 3 at q = (0, 1/9, 1/3), ×6, 49 cm⁻¹, 4.0 km/s, 4.3 ps, 3.6%. The modes nearest Γ also stand for the longer waves that the mesh misses, so their shares, and those of the lowest frequencies, depend on the mesh. The four-phonon rates are sampled at random, so the lifetime and share of a mode that is scattered mostly that way can be far off.", "It would be 24% higher without four-phonon scattering, the same with one isotope of each element, and the same by relaxation times, which treat every collision as resisting the flow. Tunnelling between modes gives 49% of it, or 0.73 W/(m K), which is left out of the shares of the heat above. Our own correction for the longest sound waves, which phono3py's mesh samples poorly, gives 9% of the conductivity. In grains of 100 nm, whose walls scatter every phonon, it is 1.38 W/(m K), or 91% as much. That includes 0.73 W/(m K) of tunnelling, which was calculated again with the walls' scattering added to the modes' widths. Of the heat in those grains, tunnelling aside, half is carried below 48 cm⁻¹ and nine tenths below 219, and the lowest three branches carry 75%. With tunnelling, the conductivity within such a grain is 1.43 W/(m K) along a, 1.43 along b and 1.29 along c. Tunnelling isn't calculated again for the mean values without four-phonon scattering and with one isotope of each element, but is held at 0.73 W/(m K).", "By the fitted force constants, the lowest optical mode at Γ is 76 cm⁻¹, moving the atoms mostly perpendicular to c, with 87% of its kinetic energy on Bi (48% on Bi1 and 40% on Bi2); and the lowest mode of the waves that double the cell, at q = (1/2, 0, 1/2), is 49 cm⁻¹, moving the atoms mostly perpendicular to c, with 71% of its kinetic energy on Bi (39% on Bi1 and 32% on Bi2), 16% on O and 12% on Zr. A mode can be low because its atoms are heavy, so these shares needn't show which atom is held most loosely.", "At 600 K its phonons are strongly damped. Heat then also shifts their frequencies, which is left out, and can change the value by a third or more.", "A separate calculation of its harmonic spectrum, by frozen waves, found no imaginary mode at its own wavevectors.", "The remaining notes are on the crystal's structure and ground state.", "Without spin–orbit coupling, a wide gap in r²SCAN of an oxide of Bi is typically within about 10% of the measured edge of absorption."]}, "run_times": {"this_property": ["Drawing of randomly displaced supercells: 1 s on 4 vCPUs (AMD EPYC).", "r²SCAN single point, 100 runs: from 11 s (30 atoms, 9 k-points) to 29 s (40 atoms, 12 k-points) on 4 vCPUs (AMD EPYC), summing to 33 min.", "r²SCAN single point, 46 runs (50 atoms): from 8 s (2×2×2 k-mesh) to 13 s (9 k-points) on 16 vCPUs (AMD EPYC), summing to 7.3 min.", "r²SCAN DFPT permittivity and Born charges with their ground state (10 atoms, 4×4×4 k-mesh, further k-points of its own for the field's response): 11 s on 16 vCPUs (AMD EPYC).", "phono3py and FourPhonon, phonon Boltzmann transport with three-phonon scattering and randomly sampled four-phonon processes, after a fit of force constants to given forces (10 atoms, 729 three-phonon q-points): 4.5 min on 16 vCPUs (AMD EPYC).", "Together these used 5.4 vCPU-hours."]}}